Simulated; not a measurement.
{"formula": "Sn4OS3", "space_group": "Pmn2_1", "property": "Bader charges", "method": {"name": "r²SCAN+rVV10, with Bader's analysis of the density", "program": "our DFT code", "known_error": "In our tests on over 100 crystals, our DFT code's and VASP's mean charges of an element differed by 0.01 e in the median, and by about 0.3 e at most, in perchlorates, where our DFT code's match a calculation with all the electrons."}, "notes": ["Sites are numbered by element in the order of the structure's list, and are given only where an element's atoms differ by 0.05 e or more.", "A Bader charge is not an oxidation state: in a salt it's usually smaller, and in an alloy it also counts how the atoms share the space.", "Our own script averages the atoms' charges, and gives any maximum of the density on a bond between two like atoms of a non-metal or metalloid to those atoms.", "The values leave out spin–orbit coupling."], "caution": "The crystal's structure or ground state is in some doubt; see the notes after the results.", "structure": {"cell": {"a": 9.858, "b": 6.798, "c": 5.945}, "sites": [["Sn", "2a", 0, 0.1115, 0], ["Sn", "2a", 0, 0.7415, 0.4617], ["Sn", "4b", 0.1883, 0.7086, 0.9625], ["O", "2a", 0, 0.6445, 0.7957], ["S", "2a", 0, 0.1051, 0.5696], ["S", "4b", 0.2166, 0.3369, 0.0504]], "relaxed_in": "r²SCAN+rVV10", "starting_structure": "a calculated one from the Alexandria database"}, "values": {"mean_charges_e": {"Sn": 1.08, "O": -1.31, "S": -1.01}, "charges_of_unlike_sites_e": {"Sn1": 0.96, "Sn2": 1.12, "Sn3": 1.13}, "mean_basin_volumes_Å3": {"Sn": 24.2, "O": 14.7, "S": 29.2}}, "ground_state": {"method": "r²SCAN+rVV10", "program": "our DFT code", "energy_above_hull_meV_per_atom": 118, "magnetic_order": "none"}, "notes_on_the_results": {"notes": ["The remaining notes are on the crystal's structure and ground state.", "At its size, the gap in r²SCAN+rVV10 is typically 20 to 40% too narrow, by our tests, and can be under half the real one."]}, "run_times": {"this_property": ["Our DFT code, r²SCAN+rVV10 single point with Bader charges (16 atoms, 96 k-points): 56 s on 4 vCPUs (AMD EPYC)."]}}